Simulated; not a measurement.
{"formula": "Ti5NbRu4", "space_group": "P4/mmm", "property": "Bader charges", "method": {"name": "r²SCAN, with Bader's analysis of the density", "program": "our DFT code", "known_error": "In our tests on over 100 crystals, our DFT code's and VASP's mean charges of an element differed by 0.01 e in the median, and by about 0.3 e at most, in perchlorates, where our DFT code's match a calculation with all the electrons."}, "notes": ["Sites are numbered by element in the order of the structure's list, and are given only where an element's atoms differ by 0.05 e or more.", "A Bader charge is not an oxidation state: in a salt it's usually smaller, and in an alloy it also counts how the atoms share the space.", "Our own script averages the atoms' charges, and gives any maximum of the density on a bond between two like atoms of a non-metal or metalloid to those atoms.", "Electrons between the atoms, as in an electride, count as an atom's unless the density has a maximum there."], "values": {"mean_charges_e": {"Ti": 1.33, "Nb": -0.6, "Ru": -1.51}, "charges_of_unlike_sites_e": {"Ti1": 1.45, "Ti2": 1.44, "Ti3": 1.16, "Ru1": -1.46, "Ru2": -1.56}, "mean_basin_volumes_Å3": {"Ti": 9.7, "Nb": 21.2, "Ru": 20.1}}, "structure": {"cell": {"a": 3.07, "c": 15.937}, "sites": [["Ti", "1a", 0, 0, 0], ["Ti", "2g", 0, 0, 0.1925], ["Ti", "2g", 0, 0, 0.3839], ["Nb", "1d", 0.5, 0.5, 0.5], ["Ru", "2h", 0.5, 0.5, 0.0963], ["Ru", "2h", 0.5, 0.5, 0.2893]], "relaxed_in": "r²SCAN", "starting_structure": "a calculated one from the Alexandria database"}, "ground_state": {"method": "r²SCAN", "program": "our DFT code", "energy_above_hull_meV_per_atom": 16, "magnetic_order": "none"}, "run_times": {"this_property": ["Our DFT code, r²SCAN single point with Bader charges (10 atoms, 576 k-points): 28 s on 4 vCPUs (AMD EPYC)."]}}